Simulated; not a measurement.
{"formula": "CaCo3Ge2", "space_group": "P6/mmm", "property": "magnetic ground state among collinear orders", "method": {"name": "r²SCAN", "program": "dft", "known_error": "On metals of V to Ni other than oxides and halides in our tests, it told rightly whether a magnet has a net moment or is an antiferromagnet in 82 of 96, made strong magnets' net moments 14% too large on average, and gave moments to 13 of 22 that have no magnetic order. Its competing phases and elements may have used any of our builds. Put on one zero, their energies agreed within 0.13 meV per atom in nine of ten, but about one magnetic run in fifty ended in another state."}, "notes": ["The moments are spins alone, and a site's is that within a sphere whose radius is about 0.4 of its atom's shortest bond.", "r²SCAN puts the magnetic metals Cr, Fe and Co too low in energy beside many of their compounds, so one that has been made can seem unstable, most of all where that element is among its competing phases.", "Plain r²SCAN's moments in the antiferromagnetic metals that we tested were about right where the measured ones are large, but 1 to 2 μB too high where those are about 2 μB or less. Plain r²SCAN also gives moments, small or large, to many metals that have no magnetic order."], "caution": "Some of these results are doubtful; see the notes after them.", "structure": {"cell": {"a": 5.254, "c": 3.703}, "sites": [["Ca", "1a", 0, 0, 0], ["Co", "3g", 0.5, 0, 0.5], ["Ge", "2c", "1/3", "2/3", 0]], "relaxed_in": "r²SCAN", "starting_structure": "a calculated one from the Alexandria database"}, "values": {"magnetic_order": "antiferromagnetic", "kind_of_order_is_decided_in_this_method": true, "net_moment_μB_per_formula_unit": 0.0, "site_moments_μB": {"Co": [1.16, -1.16]}, "list_of_orders": [{"order": "the ground state's order (spins opposed in none of the Co–Co pairs at 2.61 Å, all at 3.68 Å, 2/3 at 4.52 Å and none at 5.23 Å)", "energy_meV_per_magnetic_atom": -31}, {"order": "parallel spins (0.7 μB on Co)", "energy_meV_per_magnetic_atom": 0}, {"order": "spins opposed in none of the Co–Co pairs at 2.61 Å, all at 3.68 Å, all at 4.52 Å and 2/3 at 5.23 Å (1.1 μB on only 2/3 of the Co)", "energy_meV_per_magnetic_atom": 0.9}, {"order": "spins opposed in 2/3 of the Co–Co pairs at 2.61 Å, all at 3.68 Å, 1/3 at 4.52 Å and 2/3 at 5.23 Å (0.6 to 1.2 μB on Co)", "energy_meV_per_magnetic_atom": 11.5}]}, "ground_state": {"method": "r²SCAN", "program": "dft", "energy_above_hull_meV_per_atom": 140}, "notes_on_the_results": {"notes": ["By their coarse meshes of k-points, the list's energies can be several meV off.", "Spins are parallel out to 2.63 Å, and opposed in all of the Co–Co pairs at 3.70 Å and in 2/3 at 4.54 Å. The spins form alternating (001) layers, 3.7 Å apart.", "This is the lowest state found from nine collinear starts. The list's distances and energies, per Co, are from rougher runs with fewer k-points, on the structure relaxed from parallel spins. With the two compared states relaxed and with the full k-points, this state lies 40 meV per Co below parallel spins. The list leaves out further states, from +14.5 up."]}}